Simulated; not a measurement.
{"formula": "Be2(BO3)(OH)", "space_group": "Pbca", "property": "relaxed structure and ground state", "method": {"name": "r²SCAN+D3", "program": "dft", "in_general": "The crystal is relaxed with density functional theory in a plane-wave PAW code, using r²SCAN+D3, with spin. That is r²SCAN, a meta-GGA functional, with the D3(BJ) correction for dispersion forces. DFT starts from a learned potential's guess (PET-MAD or PET-OMat) where that lies near the starting structure, and from the starting structure too where the guess goes far. A few collinear magnetic orders are tried wherever a moment survives, and the relaxation keeps the starting symmetry unless such an order lowers it. All this is at 0 K, for perfectly ordered crystals, without zero-point energy, spin–orbit coupling or a Hubbard U. D3 adds an attraction between pairs of atoms, whose strength goes by their elements and their numbers of neighbours. It is used with Becke–Johnson damping and without its three-body term. D4 has one, but its pair terms differ too, since they depend on charges and have other fitted numbers. In the binding between layers, chains or molecules, that difference outweighed the triples in about half of 38 crystals that we compared. For some elements the pairs' strength can change abruptly with the number of neighbours, which put steps of up to 75 meV per atom in the energies of their measured crystals as we scaled the cells. Such steps turned up with Cr, Mn, Fe, Co, Ni, Ge, Mo, Tc, Ru, Pd, In, Sn, W, Re, Tl and Pb, though seldom with some of them."}, "structure": {"cell": {"a": 4.419, "b": 9.685, "c": 12.06}, "sites": [["Be", "8c", 0.2227, 0.2344, 0.068], ["Be", "8c", 0.2406, -0.0015, 0.189], ["H", "8c", 0.0374, 0.1898, 0.7251], ["B", "8c", 0.2272, 0.103, 0.3944], ["O", "8c", 0.0822, 0.5967, 0.1013], ["O", "8c", 0.1169, 0.6855, 0.4669], ["O", "8c", 0.1178, 0.5342, 0.3129], ["O", "8c", 0.2048, 0.1659, 0.6762]], "relaxed_in": "r²SCAN+D3", "starting_structure": "a calculated one from the Materials Project", "before_relaxation": {"space_group": "Pbca", "cell": {"a": 4.431, "b": 9.731, "c": 12.124}, "sites": [["Be", "8c", 0.222, 0.2354, 0.068], ["Be", "8c", 0.2397, 0.0004, 0.1893], ["H", "8c", 0.0369, 0.1876, 0.7247], ["B", "8c", 0.2262, 0.1046, 0.3938], ["O", "8c", 0.0829, 0.5985, 0.1021], ["O", "8c", 0.118, 0.6865, 0.4662], ["O", "8c", 0.1188, 0.5357, 0.3127], ["O", "8c", 0.2042, 0.1638, 0.6757]]}}, "values": {"volume_Å3_per_atom": 8.06, "density_g_per_cm3": 2.42, "formation_energy_eV_per_atom": -2.541, "band_gap_eV": 6.63, "least_direct_gap_eV": 6.63, "magnetic_order": "none"}, "notes_on_the_results": {"notes": ["Relaxed Be₂(BO₃)(OH): space group Pbca, 64 atoms in the primitive cell, 8.06 Å³ per atom, 2.42 g/cm³", "Neighbours: Be1 and Be2 have 4 O at 1.61 to 1.66 Å [BeO₄ tetrahedron, angles 104 to 116°]. H has 1 O at 0.97 Å, and faces 1 O at 1.91 Å (O–H···O 159°). B has 3 O at 1.37 Å. O1, O2 and O3 have 1 B at 1.37 Å and 2 Be at 1.61 to 1.66 Å. O4 has 1 H at 0.97 Å and 2 Be at 1.62 and 1.63 Å (Be–O–Be 131°). The shortest Be–Be distance is 2.65 Å.", "Formation energy: −2.541 eV per atom, from hcp Be (space group P6_3/mmc), H₂ molecules, α-rhombohedral B (space group R-3m) and O₂ molecules.", "Magnetism: no moments survive from a start with parallel spins.", "Band gap (r²SCAN+D3): 6.63 eV, direct, at Γ."]}, "run_times": {"this_calculation": ["The learned potential PET-MAD, first guess at the structure, which DFT may not use (64 atoms): 17 s on 4 vCPUs (AMD EPYC).", "r²SCAN+D3 single point, 2 runs (64 atoms): 9 s (84 k-points) and 10 s (20 k-points, spin-polarised) on 16 vCPUs (AMD EPYC).", "r²SCAN+D3 relaxation (64 atoms, 20 k-points, 7 steps): 11 s on 16 vCPUs (AMD EPYC).", "r²SCAN+D3 single point with band energies, 2 runs (64 atoms, 20 k-points): 7 s (bands at 4 k-points) and 11 s (bands at 54 k-points) on 16 vCPUs (AMD EPYC).", "s-dftd3, D3 dispersion energies at several volumes (64 atoms): 2 s on 4 vCPUs (AMD EPYC).", "Together these used 14 vCPU-minutes."]}}